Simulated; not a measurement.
{"formula": "Bi2TeS5", "space_group": "Cmcm", "property": "one free layer's structure and bands, and the energy to peel it off the crystal", "method": {"name": "r²SCAN+rVV10, with HSE06 for the gap that is marked so", "program": "dft", "known_error": "In our tests its exfoliation energies lay within the wide scatter of measurements for three crystals and 35% under the one measurement for a fourth, the gaps of 11 monolayers were on average a fifth narrower than tunnelling spectra give on a substrate (which itself narrows them), and the ionisation energies of three dichalcogenides were within 0.15 eV of the usual values on a substrate, so that with the narrow gaps their affinities came out 0.4 to 0.6 eV too large, while wide-gap BN's ionisation energy was 1.5 eV too small. Those tests were all without HSE06."}, "notes": ["Here k is in the reciprocal vectors of the layer's cell.", "The layer's other figures leave out spin–orbit coupling.", "The layer was relaxed with about 14 Å of vacuum between its images, keeping its symmetry, and wasn't tested for distortions or unstable vibrations. Its cell is converged to about 0.3% by its stress, with any steps made between relaxations in fixed cells.", "The space group and the ground state are the bulk crystal's, as are the sizes of the errors in the later notes, though their warnings about the method hold for the layer too.", "The remaining notes are on the crystal's structure and ground state.", "The ground state's two gaps alone don't show whether spin–orbit coupling has inverted the bands.", "Without spin–orbit coupling, the gap in r²SCAN+rVV10 of a compound of Pb, Bi or Po can be far wider than the real one, as it is in PbTe and Bi₂Te₃."], "caution": "Some of these results are doubtful; see the notes after them.", "structure": {"free_layer": {"layer_group_in_its_standard_setting": "pmmn", "cell": {"a": 5.527, "b": 12.366, "gamma": 90.0}, "columns": ["element", "x", "y", "height_Å"], "atoms": [["Bi", 0.75, 0.0679, -1.166], ["Bi", 0.75, 0.4321, -1.166], ["Bi", 0.25, 0.5679, 1.166], ["Bi", 0.25, 0.9321, 1.166], ["Te", 0.75, 0.75, -1.367], ["Te", 0.25, 0.25, 1.367], ["S", 0.75, 0.6085, -2.897], ["S", 0.75, 0.8915, -2.897], ["S", 0.25, 0.0539, -0.857], ["S", 0.25, 0.4461, -0.857], ["S", 0.25, 0.75, -0.619], ["S", 0.75, 0.25, 0.619], ["S", 0.75, 0.5539, 0.857], ["S", 0.75, 0.9461, 0.857], ["S", 0.25, 0.1085, 2.897], ["S", 0.25, 0.3915, 2.897]], "relaxed_in": "r²SCAN+rVV10"}, "bulk_crystal": {"cell": {"a": 5.502, "b": 13.951, "c": 12.69}, "sites": [["Bi", "8f", 0, 0.1678, 0.0675], ["Te", "4c", 0, 0.8341, 0.25], ["S", "4c", 0, 0.2904, 0.25], ["S", "8f", 0, 0.0522, 0.6133], ["S", "8f", 0, 0.3144, 0.5579]], "relaxed_in": "r²SCAN+rVV10", "starting_structure": "a calculated one from the Alexandria database"}}, "values": {"exfoliation_energy_meV_per_Å2": 23.5, "exfoliation_energy_meV_per_atom": 102, "exfoliation_energy_from_a_better_stacking_meV_per_Å2": 25.0, "layer_band_gap_eV": 1.05, "layer_gap_is_direct": null, "layer_least_direct_gap_eV": 1.06, "layer_least_direct_gap_at": "a point near k = (0.49, 0.21)", "layer_band_gap_hse06_eV": 1.31, "layer_band_gap_with_spin_orbit_eV": 1.0, "layer_ionisation_energy_eV": 5.89, "layer_electron_affinity_eV": 4.84, "layer_magnetic_order": "none", "layer_thickness_between_outermost_nuclei_Å": 5.79, "layer_strain_when_freed_percent": {"least": -2.6, "greatest": 0.5}, "layer_spacing_in_the_crystal_Å": 6.98, "shortest_contact_between_layers_Å": 3.12}, "ground_state": {"method": "r²SCAN+rVV10", "program": "dft", "energy_above_hull_meV_per_atom": 122, "magnetic_order": "none"}, "notes_on_the_results": {"notes": ["By an estimate from runs of rigid layers, the crystal would gain 1.5 meV/Å² by sliding its layers to another stacking.", "The layer's gap comes out indirect, with its valence top at S and its conduction bottom at a point near k = (0.49, 0.21), but by under 0.1 eV, too little for the method to settle.", "In HSE06, by the DFT code, at the same positions and without spin–orbit coupling, the layer's gap is 1.31 eV, direct or nearly so. The crystal's gap in HSE06 is 0.67 eV.", "In the DFT code's r²SCAN+rVV10, the layer's gap is 1.00 eV with spin–orbit coupling and 1.05 eV without. The gaps alone don't show whether it has inverted the bands.", "The shortest contact between the crystal's layers is Bi–S, which may be partly a chemical bond, unlike those in the van der Waals crystals of our tests."]}, "run_times": {"this_property": ["r²SCAN+rVV10 single point, 84 runs (16 atoms, 108 k-points): 7 to 41 s each on 16 vCPUs, summing to 22 min.", "r²SCAN+rVV10 single point, 3 runs (16 atoms, cell with vacuum): from 17 s (6 k-points) to 28 s (18 k-points) on 4 vCPUs (AMD EPYC), summing to 66 s.", "r²SCAN+rVV10 relaxation in a fixed cell, 5 runs (16 atoms, 18 k-points, cell with vacuum): from 14 s to 22 s (both of those: 8 steps) on 16 vCPUs (AMD EPYC), summing to 87 s.", "r²SCAN+rVV10 single point with band energies, 12 runs (16 atoms, 8 k-points, cell with vacuum): from 8 s to 17 s (both of those: bands at 16 k-points) on 16 vCPUs (AMD EPYC), summing to 2.7 min.", "HSE06 single point with band energies, 2 runs (16 atoms): 19 s (40 k-points, bands at 4 k-points) and 36 s (4 k-points, bands at 5 k-points, cell with vacuum) on 32 vCPUs (AMD EPYC).", "r²SCAN+rVV10+SOC single point with band energies, 2 runs (16 atoms, 6 k-points, cell with vacuum): 71 s (bands at 14 k-points) and 1.7 min (with a search for the band edges over many further k-points) on 16 vCPUs (AMD EPYC).", "Together these used 8.3 vCPU-hours."]}}